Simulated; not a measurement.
{"material": "amorphous SiO₂/largely crystalline HfO₂ with an oxide layer of 50% Mo and 50% P", "family": "dipole layers between amorphous silica and largely crystalline hafnia", "design": {"dopant": "Mo", "codopant": "P", "share": 50}, "added_cations_1e14_per_cm2": {"Mo": 3.63, "P": 3.63}, "method": "Learned potentials made this structure. NEP89 quenched the two films, and PET-MAD relaxed them, and then, with every mass set to 25 u, melted the middle of the stack at 5000 K, held it at 3200 K for 4.5 ps, cooled it to 1400 K in 9 ps and then to 100 K, and relaxed it. r²SCAN at 500 eV (PAW, Γ point, dipole correction) then relaxed it for up to 12 steps, towards 0.12 eV/Å. Atoms tagged 0 stayed where the potentials put them, and those tagged 2 moved as one body. The undoped stacks' and crystalline oxides' values were calculated beforehand in the DFT code, with the same PAW files. A threshold shift is the vacuum step of a blank, which is the same stack with a layer of HfO₂, less this stack's. In trials with P alone, no chain of bonds joined the silica to the hafnia in 3 of 16 cells. The shift of such a cell is that of two separate faces with the oxide between them, and not of a bonded gate stack.", "check_against_measurements": "This method missed its check: for six elements, differences between mean shifts were 0.32 V off, where 0.25 was allowed and predicting no change gives 0.44. That supports a large change's direction, and not its size. The other quantities are unchecked. No measured shift was compared for Mo. No measured shift was compared for P.", "limits": "There is no silicon channel, gate metal or fixed charge, and the layer was put at the interface by hand. The potentials have no explicit long-range electrostatics. PET-MAD's energies favour large dipoles more than r²SCAN's do, so it probably exaggerates differences between layers. The slab's free faces can set its gap. The melt's height is fixed by an assumed volume for each oxide, which the added thickness mostly repeats.", "note": "This is one small glass. Its step scatters from glass to glass by 0.6 to 1.2 V, depending on the layer, so only the mean of many is a prediction. A state's shares are as the DFT code divides it among the atoms, and another division would give other shares.", "zero_of_the_shifts": "The blank only adds HfO₂ to HfO₂, which should shift nothing, yet its vacuum step lies 0.26 ± 0.05 V from that of the stack with no layer, for an unknown cause. So the zero of these shifts is unsure by about that much, and those from the blank were mostly more negative than the measured ones.", "threshold_shift_of_all_cells_V": {"mean": -0.335, "standard_error": 0.084, "cells": 124, "mean_from_the_stack_with_no_layer": -0.061}, "r2SCAN": {"vacuum_step_hafnia_less_silica_eV": -2.0, "slab_gap_eV": 2.827, "highest_filled_state_shares": {"O": 0.94, "Si": 0.0, "Hf": 0.0, "P": 0.04, "Mo": 0.01}, "lowest_empty_state_shares": {"O": 0.41, "Si": 0.0, "Hf": 0.02, "P": 0.01, "Mo": 0.56}, "threshold_shift_V": 0.298, "largest_force_left_eV_per_angstrom": 0.062, "dopants": {"Mo": {"effective_coordination_number": 3.58, "oxygen_bond_angstrom": 1.758, "share_of_its_oxygens_on_Si": 0.12, "share_of_its_oxygens_on_Hf": 0.44}, "P": {"effective_coordination_number": 3.83, "oxygen_bond_angstrom": 1.539, "share_of_its_oxygens_on_Si": 0.07, "share_of_its_oxygens_on_Hf": 0.6}}, "Si_O_Si_bridges": 46, "oxygens_on_one_Si": 4, "O_O_bonds": 0}, "structure_from_the_learned_potentials": {"cell_angstrom": [10.5, 10.5, 30.0], "elements": "O O O O O Si Si Si Si O Si Si O O O O O O O O Si Si O O Si Si O O O O Si O O Si Si O O Si O O Si Si Si Si O Si O O O O O O Si Si O O O Si O O O O O Si O O O O O Si O O Hf O Hf Hf Hf Hf O O O O O O O O O O O Hf O O O O O O O O O O O O O O Hf Hf Hf O O O O O Hf Hf Hf O O O O O Hf Hf Hf Hf Hf Hf O Hf O Hf Hf O O O O O Hf Hf O O Hf O O O O O P Mo Mo Mo O O O O O P O O O O O O O P O O O O O O P O Mo O", "tags": "011010011110010011100101011000111100001111111011100001110000000000111001221111211121211221222121121212211212212121211212122122221122111121222112111111111111111111111111111111", "positions_angstrom": [[1.5, 6.109, 8.348], [0.642, 1.34, 11.458], [10.36, 9.392, 11.594], [9.453, 1.032, 5.021], [6.955, 5.708, 12.674], [4.208, 8.184, 6.026], [9.647, 2.476, 5.816], [7.901, 4.661, 9.284], [0.708, 7.99, 11.249], [4.248, 9.567, 10.602], [8.071, 5.135, 13.698], [3.072, 6.487, 8.214], [7.533, 4.379, 7.717], [0.51, 6.501, 11.936], [8.498, 3.562, 5.402], [2.8, 2.696, 7.34], [2.196, 1.812, 9.564], [1.089, 3.889, 11.33], [5.074, 7.236, 11.611], [9.347, 2.106, 7.379], [7.524, 4.675, 6.13], [0.442, 4.959, 12.42], [7.769, 8.031, 7.459], [3.282, 2.461, 11.759], [6.704, 9.218, 7.489], [10.482, 6.582, 8.654], [0.881, 8.943, 16.406], [3.265, 4.152, 5.255], [8.193, 6.123, 5.746], [9.105, 8.671, 5.219], [1.798, 2.401, 11.044], [6.137, 2.447, 11.984], [9.445, 0.437, 9.484], [7.287, 1.913, 10.954], [9.963, 10.041, 5.532], [0.976, 9.902, 5.013], [5.645, 8.907, 6.304], [2.952, 1.328, 8.204], [6.415, 0.814, 10.137], [10.24, 3.775, 15.545], [5.901, 5.824, 11.46], [3.822, 7.988, 10.843], [9.88, 0.398, 11.066], [4.67, 3.139, 12.251], [9.373, 5.456, 9.179], [2.338, 2.895, 5.783], [1.163, 5.389, 19.129], [3.641, 6.886, 9.659], [6.782, 5.586, 10.073], [3.351, 7.867, 7.379], [0.69, 3.065, 5.651], [9.98, 10.101, 7.154], [4.397, 5.188, 5.894], [5.238, 10.36, 9.59], [5.935, 9.093, 8.88], [4.782, 4.632, 11.636], [5.934, 4.643, 5.691], [2.359, 10.478, 5.628], [3.961, 5.355, 7.462], [3.424, 9.337, 5.206], [2.252, 0.192, 7.26], [2.692, 1.472, 5.033], [4.458, 0.77, 8.468], [8.807, 7.499, 6.352], [10.143, 7.243, 7.216], [4.354, 6.725, 5.279], [0.145, 7.753, 9.745], [9.386, 4.703, 12.824], [7.864, 3.185, 10.056], [9.003, 0.622, 7.936], [7.481, 0.161, 7.506], [2.313, 8.208, 11.431], [3.902, 5.078, 24.558], [5.052, 3.327, 24.983], [7.867, 8.859, 20.884], [2.38, 2.264, 17.64], [10.21, 6.585, 19.557], [7.925, 1.663, 20.706], [10.301, 3.336, 24.987], [1.652, 10.189, 21.231], [6.934, 3.705, 21.243], [1.558, 3.324, 21.424], [2.609, 3.334, 24.934], [3.012, 3.32, 19.356], [5.372, 5.078, 23.169], [8.742, 5.551, 20.576], [8.271, 8.892, 16.112], [5.371, 8.58, 23.167], [10.298, 10.336, 24.982], [5.134, 0.131, 19.286], [7.856, 10.334, 24.933], [7.898, 8.584, 22.975], [5.372, 1.581, 23.164], [6.788, 8.828, 19.216], [2.607, 10.331, 24.93], [1.624, 8.469, 18.99], [2.275, 3.594, 15.94], [2.651, 1.586, 22.975], [0.487, 3.153, 17.894], [2.649, 8.585, 22.97], [1.386, 1.141, 19.142], [5.049, 10.33, 24.98], [5.046, 6.828, 24.982], [9.273, 3.304, 21.619], [5.536, 7.201, 19.596], [1.237, 10.336, 23.457], [2.531, 1.673, 20.77], [7.9, 5.082, 22.978], [10.297, 6.833, 24.983], [4.373, 9.005, 20.285], [7.855, 6.837, 24.933], [9.37, 10.335, 18.061], [6.49, 3.33, 23.458], [7.674, 0.163, 17.145], [1.24, 3.337, 23.459], [4.423, 1.313, 20.673], [9.75, 8.368, 20.373], [7.901, 1.586, 22.976], [9.276, 0.275, 20.783], [7.859, 3.334, 24.934], [2.417, 4.926, 20.5], [3.899, 8.579, 24.556], [9.15, 8.583, 24.561], [7.788, 6.739, 16.802], [6.486, 6.83, 23.458], [9.153, 5.083, 24.562], [2.605, 6.835, 24.926], [3.905, 1.58, 24.558], [1.31, 6.768, 21.312], [0.156, 10.089, 19.459], [6.488, 10.332, 23.457], [0.121, 8.585, 23.171], [3.772, 6.47, 20.392], [6.505, 6.217, 18.256], [8.152, 9.172, 13.318], [5.646, 3.168, 16.509], [9.153, 1.585, 24.562], [2.636, 8.322, 20.87], [0.123, 1.589, 23.171], [2.65, 5.08, 22.973], [1.235, 6.834, 23.454], [3.789, 0.91, 18.059], [10.218, 0.298, 14.588], [0.121, 5.084, 23.169], [6.688, 7.151, 21.294], [4.663, 3.053, 13.901], [1.246, 0.774, 14.722], [9.309, 9.116, 14.54], [9.284, 3.236, 17.479], [6.131, 2.654, 14.983], [1.328, 4.702, 13.822], [8.47, 4.765, 17.251], [6.579, 0.972, 15.158], [2.162, 10.449, 13.946], [6.927, 1.019, 18.899], [8.3, 4.434, 21.476], [1.508, 1.022, 16.215], [1.16, 2.277, 14.104], [8.685, 2.793, 19.115], [8.208, 6.131, 14.935], [5.689, 9.84, 17.079], [4.303, 7.944, 17.928], [2.026, 6.57, 16.73], [4.981, 8.539, 16.636], [9.391, 7.116, 17.918], [7.466, 3.702, 14.305], [6.736, 10.497, 21.34], [8.527, 1.133, 11.693], [3.655, 8.831, 15.862], [8.445, 1.93, 16.531], [1.113, 3.632, 14.954], [5.937, 7.596, 15.977], [2.229, 8.184, 17.09], [10.342, 7.83, 14.197]]}, "structure_after_r2SCAN": {"cell_angstrom": [10.5, 10.5, 30.0], "elements": "O O O O O Si Si Si Si O Si Si O O O O O O O O Si Si O O Si Si O O O O Si O O Si Si O O Si O O Si Si Si Si O Si O O O O O O Si Si O O O Si O O O O O Si O O O O O Si O O Hf O Hf Hf Hf Hf O O O O O O O O O O O Hf O O O O O O O O O O O O O O Hf Hf Hf O O O O O Hf Hf Hf O O O O O Hf Hf Hf Hf Hf Hf O Hf O Hf Hf O O O O O Hf Hf O O Hf O O O O O P Mo Mo Mo O O O O O P O O O O O O O P O O O O O O P O Mo O", "tags": "011010011110010011100101011000111100001111111011100001110000000000111001221111211121211221222121121212211212212121211212122122221122111121222112111111111111111111111111111111", "positions_angstrom": [[1.5, 6.109, 8.348], [0.636, 1.426, 11.446], [10.38, 9.465, 11.563], [9.453, 1.032, 5.021], [7.006, 5.812, 12.596], [4.208, 8.184, 6.026], [9.647, 2.476, 5.816], [7.902, 4.698, 9.272], [0.721, 8.07, 11.195], [4.265, 9.603, 10.599], [8.115, 5.245, 13.619], [3.072, 6.487, 8.214], [7.533, 4.379, 7.717], [0.514, 6.583, 11.865], [8.498, 3.562, 5.402], [2.8, 2.696, 7.34], [2.212, 1.819, 9.568], [1.12, 3.962, 11.27], [5.083, 7.283, 11.585], [9.347, 2.106, 7.379], [7.524, 4.675, 6.13], [0.468, 5.048, 12.334], [7.769, 8.031, 7.459], [3.293, 2.531, 11.749], [6.704, 9.218, 7.489], [10.489, 6.605, 8.653], [0.869, 9.143, 16.265], [3.265, 4.152, 5.255], [8.193, 6.123, 5.746], [9.105, 8.671, 5.219], [1.813, 2.457, 11.023], [6.136, 2.47, 11.984], [9.449, 0.471, 9.479], [7.289, 1.958, 10.941], [9.963, 10.041, 5.532], [0.976, 9.902, 5.013], [5.645, 8.907, 6.304], [2.952, 1.328, 8.204], [6.432, 0.853, 10.119], [10.262, 3.953, 15.45], [5.918, 5.884, 11.413], [3.831, 8.029, 10.82], [9.888, 0.469, 11.052], [4.686, 3.193, 12.238], [9.375, 5.489, 9.19], [2.338, 2.895, 5.783], [1.162, 5.675, 18.989], [3.637, 6.902, 9.658], [6.77, 5.634, 10.018], [3.351, 7.867, 7.379], [0.69, 3.065, 5.651], [9.98, 10.101, 7.154], [4.397, 5.188, 5.894], [5.258, 10.384, 9.587], [5.95, 9.107, 8.89], [4.821, 4.68, 11.624], [5.934, 4.643, 5.691], [2.359, 10.478, 5.628], [3.961, 5.355, 7.462], [3.424, 9.337, 5.206], [2.252, 0.192, 7.26], [2.692, 1.472, 5.033], [4.458, 0.77, 8.468], [8.807, 7.499, 6.352], [10.143, 7.243, 7.216], [4.354, 6.725, 5.279], [0.157, 7.822, 9.696], [9.42, 4.783, 12.753], [7.861, 3.238, 10.064], [9.003, 0.622, 7.936], [7.481, 0.161, 7.506], [2.322, 8.272, 11.396], [3.865, 5.372, 24.429], [5.015, 3.622, 24.854], [7.851, 9.147, 20.764], [2.414, 2.498, 17.521], [10.204, 6.863, 19.429], [7.903, 1.942, 20.564], [10.265, 3.631, 24.858], [1.615, 10.459, 21.116], [6.899, 4.005, 21.104], [1.515, 3.616, 21.293], [2.573, 3.629, 24.805], [2.999, 3.572, 19.249], [5.336, 5.373, 23.04], [8.728, 5.835, 20.453], [8.267, 9.09, 15.989], [5.335, 8.874, 23.037], [10.262, 10.63, 24.853], [5.13, 0.4, 19.165], [7.82, 10.629, 24.803], [7.862, 8.878, 22.846], [5.336, 1.876, 23.035], [6.786, 9.072, 19.105], [2.57, 10.626, 24.8], [1.599, 8.704, 18.86], [2.304, 3.801, 15.836], [2.614, 1.881, 22.845], [0.519, 3.393, 17.808], [2.613, 8.88, 22.841], [1.434, 1.35, 18.997], [5.012, 10.625, 24.85], [5.01, 7.123, 24.852], [9.237, 3.602, 21.521], [5.532, 7.445, 19.476], [1.201, 10.631, 23.327], [2.493, 1.95, 20.652], [7.864, 5.377, 22.848], [10.261, 7.127, 24.854], [4.343, 9.256, 20.11], [7.819, 7.131, 24.803], [9.383, 10.566, 17.928], [6.454, 3.625, 23.328], [7.669, 0.364, 17.023], [1.204, 3.631, 23.329], [4.372, 1.559, 20.545], [9.726, 8.641, 20.249], [7.865, 1.88, 22.847], [9.244, 0.55, 20.637], [7.822, 3.628, 24.805], [2.402, 5.193, 20.358], [3.863, 8.874, 24.426], [9.113, 8.878, 24.431], [7.8, 6.952, 16.68], [6.45, 7.125, 23.329], [9.116, 5.377, 24.432], [2.569, 7.13, 24.796], [3.868, 1.875, 24.429], [1.286, 7.05, 21.184], [0.146, 10.345, 19.338], [6.452, 10.626, 23.328], [0.085, 8.88, 23.041], [3.762, 6.735, 20.298], [6.542, 6.462, 18.164], [8.167, 9.34, 13.215], [5.738, 3.37, 16.453], [9.117, 1.88, 24.432], [2.621, 8.589, 20.738], [0.086, 1.884, 23.042], [2.614, 5.375, 22.843], [1.199, 7.129, 23.325], [3.867, 1.198, 17.88], [10.233, 0.485, 14.493], [0.085, 5.379, 23.039], [6.662, 7.427, 21.185], [4.681, 3.142, 13.891], [1.253, 0.958, 14.64], [9.329, 9.294, 14.43], [9.325, 3.463, 17.37], [6.18, 2.792, 14.937], [1.363, 4.87, 13.735], [8.534, 5.003, 17.181], [6.627, 1.104, 15.117], [2.182, 10.637, 13.877], [6.932, 1.253, 18.764], [8.263, 4.723, 21.348], [1.508, 1.232, 16.128], [1.184, 2.46, 14.011], [8.702, 3.029, 19.011], [8.238, 6.256, 14.847], [5.69, 9.992, 16.982], [4.295, 8.089, 17.795], [1.989, 6.767, 16.589], [4.98, 8.706, 16.518], [9.386, 7.385, 17.796], [7.501, 3.816, 14.214], [6.698, 10.775, 21.205], [8.537, 1.2, 11.679], [3.656, 9.017, 15.749], [8.456, 2.153, 16.453], [1.136, 3.81, 14.859], [5.928, 7.768, 15.84], [2.21, 8.379, 16.944], [10.327, 7.978, 14.1]]}, "run_times": ["melt and quench of 2 cells with the learned potential PET-MAD, 64 runs (174 atoms): 2,265 to 5,448 s each on 4 vCPUs (AMD EPYC, Intel Xeon).", "r²SCAN relaxation, 127 runs (174 atoms): 117 to 1,138 s each on 16 vCPUs (AMD EPYC, Intel Xeon).", "HSE06 single point, 4 runs (174 atoms): 547 to 857 s each on 16 vCPUs (AMD EPYC)."]}